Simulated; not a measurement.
{"formula": "NH4AgCl3", "space_group": "P-4m2", "property": "orbital make-up of the electronic states", "method": {"name": "r²SCAN, with Löwdin's projections of the states", "program": "our DFT code", "known_error": "In our tests on 61 crystals, our DFT code and VASP agreed within 0.05 eV on a centre and 1 point on a share nine times in ten, but another choice of orbitals often changes a share by 10 to 60% of itself, and typically moves a centre by 0.1 eV, or by 0.3 for an early metal's d and 0.7 for a metal's p."}, "notes": ["Our DFT code projects the states on free atoms' orbitals, made orthogonal by Löwdin's method, and our own script averages over energy, so counts and shares are approximate.", "A shell's centre is the mean energy of the middle 80% of its filled states, over all its element's atoms, and its marks are the means around their 10% and 90% points. Its count includes its share of the bonds, so a formally empty shell has one too.", "What a shell has below the lowest energy that is counted, as in the 2s bands of N, O and F, is left out, so its count can be short.", "Energies are from the Fermi level, and states are counted down to −12 eV. A shell may have gaps between its marks, so its centre is a mean and needn't be a level. Weight in a distant band can pull a mark far out, and the centre too.", "Densities of states are of both spins, and are converged to about 5%, except beside narrow peaks and in dips. Those at the Fermi level are averaged over about 0.1 eV, so beside a steep edge they take in its tail.", "The rest of the states lies in shells that aren't named, such as most elements' outer s, or in no orbital, as between the atoms. Most metals' empty p shells aren't projected on, so their neighbours' counts and shares take in part of that weight."], "caution": "The crystal's structure or ground state is in some doubt; see the notes after the results.", "values": {"filled_shells": {"Ag 4d": {"electrons_per_atom": 9.5, "centre_eV": -3.57, "lower_mark_eV": -5.0, "upper_mark_eV": -1.5}, "N 2p": {"electrons_per_atom": 4.2, "centre_eV": -8.52, "lower_mark_eV": -8.6, "upper_mark_eV": -8.5}, "H 1s": {"electrons_per_atom": 0.4, "centre_eV": -8.52, "lower_mark_eV": -8.6, "upper_mark_eV": -7.8}, "Cl 3p": {"electrons_per_atom": 5.6, "centre_eV": -2.32, "lower_mark_eV": -4.7, "upper_mark_eV": -1.2}}, "states_at_the_fermi_level_per_eV_per_atom": 0.13, "mean_states_per_eV_per_atom_in_ranges_from_the_fermi_level": {"−1.5 to 0 eV": 0.37, "−0.3 to 0 eV": 0.14, "0 to 0.3 eV": 0.13, "0 to 1.5 eV": 0.074}, "shares_at_the_fermi_level_percent": {"Cl 3p": 62, "Ag 4d": 34, "the rest": 3}, "states_at_the_fermi_level_per_eV_per_atom_of_its_element": {"Ag 4d": 0.42, "N 2p": 0.0, "H 1s": 0.0, "Cl 3p": 0.25}}, "structure": {"cell": {"a": 5.096, "c": 5.021}, "sites": [["Ag", "1a", 0, 0, 0], ["N", "1c", 0.5, 0.5, 0.5], ["H", "4k", 0.3359, 0.5, 0.3815], ["Cl", "1d", 0, 0, 0.5], ["Cl", "2g", 0, 0.5, 0.0193]], "relaxed_in": "r²SCAN", "starting_structure": "a calculated one from the Alexandria database"}, "ground_state": {"method": "r²SCAN", "program": "our DFT code", "energy_above_hull_meV_per_atom": 0, "magnetic_order": "none"}, "notes_on_the_results": {"notes": ["Within 1.5 eV of the Fermi level the density of states, per eV and atom and averaged over about 0.1 eV, is highest (1.28) at the lower end of that range. Within 1.5 eV of the Fermi level it is lowest (0.000) at the upper end of that range.", "The remaining notes are on the crystal's structure and ground state.", "In our runs, under 1% of the halogen-rich crystals that began from a measured structure were metals without moments. So the real crystal may distort, split its valences or take moments, and have a gap, though HSE06 seldom opened one in such a metal's own structure."]}, "run_times": {"this_property": ["Our DFT code, r²SCAN single point with density of states (9 atoms, 7×7×7 k-mesh, 13×13×13 k-mesh for the density of states): 8 s on 16 vCPUs (AMD EPYC)."]}}